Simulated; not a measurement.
{"formula": "Sr2Rh4PdSb3", "space_group": "P-4m2", "property": "optical response and colour of a metal", "method": {"name": "r²SCAN", "program": "dft", "known_error": "In our tests on 21 metals, its reflectance near 633 nm missed the measured one by 4 percentage points in the median, but by 19 to 28 in copper, TiN and AuAl₂, and in an earlier test by 38 in VN."}, "notes": ["The spectrum is that of independent particles, without local fields or spin–orbit coupling. The free electrons' damping isn't calculated, but taken as 0.1 eV. The transitions between bands are smeared by 0.1 eV, and their lifetimes, which would smooth peaks and dips, are left out.", "A reflectance is a flat surface's at normal incidence, and the colour is that of its mirror reflection in daylight. They and ε are means over polarisations. The film is free-standing and has that mean ε, and the sunlight is AM1.5G. The sphere is far smaller than the wavelength, and a value for a range is a mean over photon energy.", "The lowest plasmon is taken as the first energy at which ε₁ rises through zero with an ε₂ under 2, or under 5 if that zero is sharp. The strongest peak of energy loss can lie far higher. Over 8 eV ε₁ often grazes zero, so the plasmon can be many eV wide, and another zero could have counted. Its energy hasn't been tested against measurement."], "values": {"unscreened_plasma_energy_of_free_electrons_eV": 2.95, "least_unscreened_plasma_energy_over_polarisations_eV": 2.43, "polarisation_of_plasmon_and_onset": "across c", "lowest_plasmon_eV": 13.5, "interband_onset_eV": null, "reflectance_percent": {"450 nm": 46, "550 nm": 52, "633 nm": 50, "650 nm": 51}, "permittivity_at_633_nm": {"ε1": -1.1, "ε2": 13}, "interband_ε2": {"0.5 eV": 54, "0.75 eV": 34, "1 eV": 27, "1.25 eV": 26, "1.5 eV": 21, "2 eV": 14, "3 eV": 9.5, "5 eV": 5.5}, "plasmonic_quality_−ε1/ε2_at_633_nm": 0.09, "colour_CIELAB": {"L*": 77, "a*": -2, "b*": 4, "C*": 5}, "sunlight_absorbed_by_an_opaque_piece_percent": 44, "daylight_through_a_10_nm_film_percent": 32, "width_of_hyperbolic_range_eV": 0.0, "absorption_of_a_small_sphere_in_water_um2_per_um3": {"400 to 700 nm": 23, "700 to 1350 nm": 6.8}, "mean_interband_ε2_from_800_to_2500_nm": 30}, "structure": {"cell": {"a": 4.415, "c": 10.883}, "sites": [["Sr", "2g", 0, 0.5, 0.2588], ["Rh", "1a", 0, 0, 0], ["Rh", "1b", 0.5, 0.5, 0], ["Rh", "2g", 0, 0.5, 0.6321], ["Pd", "1c", 0.5, 0.5, 0.5], ["Sb", "1d", 0, 0, 0.5], ["Sb", "2g", 0, 0.5, 0.8681]], "relaxed_in": "r²SCAN", "starting_structure": "a calculated one from the Alexandria database"}, "ground_state": {"method": "r²SCAN", "program": "dft", "energy_above_hull_meV_per_atom": 16, "magnetic_order": "none"}, "notes_on_the_results": {"notes": ["The free electrons' plasma energy is 2.95 eV (3.2 across c and 2.4 along c). The plasmon is given for light polarised across c, where the crystal conducts best. That polarisation's ε₁ first rises through zero at 1.73 eV, but with an ε₂ of 14 that is too damped to count as a plasmon. The lowest zero that is sharp, or has little loss, is the plasmon at 13.50 eV.", "For light polarised across c, the ε₂ of the transitions between bands is already over 1 at 0.3 eV, the lowest energy that is looked at, so no onset is given. A clear window, in which it stays under 1 just above the plasmon, is looked for only where the plasmon lies under 5 eV.", "At 633 nm, by axis, ε is 2.1 + 13i across c and −7.6 + 13i along c. Depending on the polarisation, it reflects 45% across c and 61% along c, a contrast of 17 points by the unrounded values.", "The absorption of a small sphere of it in water has no strong, clear peak between 0.5 and 5 eV, but rises to 55 μm² per μm³ by 5 eV. The sphere's plasmon needs ε₁ near −3.5 and a small ε₂.", "From 3.24 eV to 4.31 eV, ε₁ is negative for one polarisation and positive for another, and that is the widest of several such stretches. But to count as hyperbolic it has to be larger in size than ε₂ in both, and no such range is 0.05 eV wide. Within that stretch it comes nearest at 3.77 eV, where ε is −1.5 + 6.2i across c and 1.2 + 4.9i along c."]}, "run_times": {"this_property": ["r²SCAN single point with independent-particle optics (10 atoms, 294 k-points, 147-point k-mesh for the optics, 175 bands, k·p interpolation between the k-points): 1.7 min on 4 vCPUs (AMD EPYC)."]}}